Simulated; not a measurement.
{"formula": "Mo5Rh6Pd", "space_group": "Immm", "property": "optical response and colour of a metal", "method": {"name": "r²SCAN", "program": "dft", "known_error": "In our tests on 21 metals, its reflectance near 633 nm missed the measured one by 4 percentage points in the median, but by 19 to 28 in copper, TiN and AuAl₂, and in an earlier test by 38 in VN."}, "notes": ["The spectrum is that of independent particles, without local fields or spin–orbit coupling. The free electrons' damping isn't calculated, but taken as 0.1 eV. The transitions between bands are smeared by 0.1 eV, and their lifetimes, which would smooth peaks and dips, are left out.", "A reflectance is a flat surface's at normal incidence, and the colour is that of its mirror reflection in daylight. They and ε are means over polarisations. The film is free-standing and has that mean ε, and the sunlight is AM1.5G. The sphere is far smaller than the wavelength, and a value for a range is a mean over photon energy.", "The lowest plasmon is taken as the first energy at which ε₁ rises through zero with an ε₂ under 2, or under 5 if that zero is sharp. The strongest peak of energy loss can lie far higher. Over 8 eV ε₁ often grazes zero, so the plasmon can be many eV wide, and another zero could have counted. Its energy hasn't been tested against measurement."], "structure": {"cell": {"a": 3.872, "b": 7.737, "c": 11.576}, "sites": [["Mo", "2a", 0, 0, 0], ["Mo", "4i", 0, 0, 0.3287], ["Mo", "4j", 0.5, 0, 0.1655], ["Rh", "4h", 0, 0.2539, 0.5], ["Rh", "8l", 0, 0.2491, 0.1679], ["Pd", "2d", 0.5, 0, 0.5]], "relaxed_in": "r²SCAN", "starting_structure": "a calculated one from the Alexandria database"}, "values": {"unscreened_plasma_energy_of_free_electrons_eV": 3.96, "least_unscreened_plasma_energy_over_polarisations_eV": 3.12, "polarisation_of_plasmon_and_onset": "along a", "lowest_plasmon_eV": 9.91, "interband_onset_eV": null, "reflectance_percent": {"450 nm": 68, "550 nm": 69, "633 nm": 70, "650 nm": 70}, "permittivity_at_633_nm": {"ε1": -12, "ε2": 45}, "interband_ε2": {"0.5 eV": 142, "0.75 eV": 99, "1 eV": 84, "1.25 eV": 71, "1.5 eV": 64, "2 eV": 43, "3 eV": 27, "5 eV": 8.7}, "plasmonic_quality_−ε1/ε2_at_633_nm": 0.27, "colour_CIELAB": {"L*": 86, "a*": 1, "b*": 1, "C*": 1}, "sunlight_absorbed_by_an_opaque_piece_percent": 28, "daylight_through_a_10_nm_film_percent": 9, "width_of_hyperbolic_range_eV": 0.0, "absorption_of_a_small_sphere_in_water_um2_per_um3": {"400 to 700 nm": 7.1, "700 to 1350 nm": 2.2}, "mean_interband_ε2_from_800_to_2500_nm": 86}, "ground_state": {"method": "r²SCAN", "program": "dft", "energy_above_hull_meV_per_atom": 48, "magnetic_order": "none"}, "notes_on_the_results": {"notes": ["The free electrons' plasma energy is 3.96 eV (4.6 along a, 3.1 along b and 4.1 along c). The plasmon is given for light polarised along a, where the crystal conducts best. With the transitions between bands, the lowest plasmon lies at 9.91 eV, where that polarisation's ε₁ rises through zero and ε₂, with the free electrons' part, is 1.4.", "For light polarised along a, the ε₂ of the transitions between bands is already over 1 at 0.3 eV, the lowest energy that is looked at, so no onset is given. A clear window, in which it stays under 1 just above the plasmon, is looked for only where the plasmon lies under 5 eV.", "At 633 nm, depending on the polarisation, it reflects 71% along a, 66% along b and 73% along c, a contrast of 8 points by the unrounded values.", "The absorption of a small sphere of it in water has no strong, clear peak between 0.5 and 5 eV, but rises to 43 μm² per μm³ by 5 eV. The sphere's plasmon needs ε₁ near −3.5 and a small ε₂.", "From 0.56 eV to 0.87 eV, ε₁ is negative for one polarisation and positive for another, and that is the widest of several such stretches. But to count as hyperbolic it has to be larger in size than ε₂ in both, and no such range is 0.05 eV wide. Within that stretch it comes nearest at 0.76 eV, where ε is −22 + 98i along a, 2.7 + 106i along b and −5.0 + 101i along c."]}, "run_times": {"this_property": ["r²SCAN single point with independent-particle optics (12 atoms, 400 k-points, 100-point k-mesh for the optics, 212 bands, k·p interpolation between the k-points): 6.3 min on 4 vCPUs (Intel Xeon)."]}}